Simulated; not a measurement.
{"material": "amorphous Be₀.₈Al₀.₂O₁.₁ on GaN", "family": "amorphous insulators on GaN and silicon carbide", "design": {"channel": "GaN", "host": "Be", "guest": "Al", "share": 0.2, "nitrogen": 0}, "what": "one cell of amorphous Be₀.₈Al₀.₂O₁.₁", "formula": "Al14Be56O77", "method": "Quenched from the melt with the learned potential PET-MAD, which also gave the vibrations, and relaxed with its cell in r²SCAN (our DFT code). The gap with vibrations is from one snapshot, so its difference from the gap at rest is noisy. A gap is at Γ. It passes over one filled level for every 20 anions, and up to as many empty ones that are spread over fewer than ten atoms. The optical permittivity is from r²SCAN in VASP.", "check_against_measurements": {"summary": "Barriers for holes were compared with 18 photoemission values from three groups, mostly of simple oxides on GaN. A change of insulator within one group's values was 0.63 eV off, against 1.03 eV for predicting no change, but among the metal oxides alone it was hardly better than predicting no change. Barriers for electrons failed the same check (1.6 eV off, no better than no change), and oxynitrides, the interface's own dipole and the other properties are unchecked.", "properties": {"barrier for holes": {"bar": "missed, with an error in a change of 0.63 eV, where 0.5 was allowed and predicting no change gives 1.03", "least_change_taken_as_resolved": "0.65 eV"}}, "failed": {"barrier for electrons": "an error in a change of 1.63 eV, against a bar of 0.50 and 1.60 for predicting no change"}}, "known_limit": "Against 12 measured cases on GaN and SiC, ten of this method's conduction edges were within about 0.8 eV, as often high as low. MgO's was about 3 eV too low, and that of an oxide of Al and Ti 1.5 eV too high. So a change in the barrier for electrons between insulators was no better than predicting none.", "caveats": ["By our own rule, a cell is partly crystallised if its cations' strongest Bragg peak is over half a perfect crystal's. Glassy ones have 0.15 to 0.4 of it, and some lie between.", "The hybrid's gaps of these glasses can miss those of real films by about 2 eV either way. Silica's is 9.9 eV against a measured 8.9 (Afanas'ev and Stesmans, 2000), and MgO's barriers on GaN are 2.3 eV for holes and 0.1 for electrons, against a measured 1.2 and 2.8 (Supardan and colleagues, 2019)."], "quench_ps": 15.3, "partly_crystallised": false, "density_g_cm3": 2.469, "optical_permittivity_zz": 2.599, "gap_ev": {"r2scan": 4.972, "hse06": 6.101, "dielectric_dependent_pbe0": 8.196, "dielectric_dependent_pbe0_with_vibrations": 8.062}, "cations": {"Al": {"anions_around": 4.071, "median_bond_angstrom": 1.775}, "Be": {"anions_around": 3.571, "median_bond_angstrom": 1.608}}, "largest_force_left_ev_angstrom": 0.027, "structure_from_learned_potential": {"lattice_angstrom": [[11.256, 0.0, 0.0], [0.0, 11.256, 0.0], [0.0, 0.0, 11.256]], "sites_fractional": [["O", 0.4924, 0.3498, 0.6011], ["O", 0.3226, 0.6363, 0.971], ["Be", 0.583, 0.9697, 0.9394], ["O", 0.6773, 0.4366, 0.7779], ["O", 0.1777, 0.8203, 0.5232], ["O", 0.9132, 0.3439, 0.8582], ["Al", 0.9807, 0.2794, 0.505], ["Be", 0.0973, 0.0839, 0.3414], ["Be", 0.0447, 0.7977, 0.5858], ["Be", 0.4745, 0.0448, 0.5205], ["Be", 0.0974, 0.3786, 0.0759], ["O", 0.5138, 0.6469, 0.7743], ["O", 0.0321, 0.0577, 0.2269], ["O", 0.1055, 0.2985, 0.9452], ["Be", 0.3827, 0.7008, 0.7045], ["Be", 0.4505, 0.1683, 0.3004], ["O", 0.024, 0.9034, 0.692], ["O", 0.7131, 0.2756, 0.9743], ["Be", 0.1644, 0.2376, 0.8422], ["Be", 0.4741, 0.2428, 0.1258], ["O", 0.2843, 0.2464, 0.7813], ["O", 0.9186, 0.6643, 0.1694], ["O", 0.3888, 0.4417, 0.8427], ["Be", 0.794, 0.1308, 0.6375], ["Al", 0.6223, 0.3238, 0.6804], ["O", 0.7518, 0.0155, 0.6993], ["O", 0.0479, 0.6548, 0.6354], ["O", 0.6098, 0.0203, 0.517], ["O", 0.0178, 0.4865, 0.019], ["Al", 0.9487, 0.1684, 0.1511], ["Al", 0.2696, 0.4705, 0.7373], ["O", 0.4831, 0.1683, 0.438], ["Al", 0.274, 0.5684, 0.1028], ["O", 0.7039, 0.2247, 0.5944], ["O", 0.762, 0.8124, 0.2848], ["O", 0.4757, 0.2412, 0.9923], ["Be", 0.1249, 0.6399, 0.7541], ["O", 0.7365, 0.6526, 0.8518], ["O", 0.2899, 0.2548, 0.512], ["Be", 0.5319, 0.5846, 0.1549], ["O", 0.2311, 0.6392, 0.3854], ["Al", 0.0374, 0.0587, 0.6671], ["Be", 0.9802, 0.2245, 0.9035], ["O", 0.2699, 0.628, 0.7513], ["Be", 0.421, 0.2357, 0.5463], ["Be", 0.9325, 0.9659, 0.9937], ["O", 0.8853, 0.4433, 0.5963], ["O", 0.6902, 0.6103, 0.6144], ["Be", 0.1405, 0.0311, 0.8734], ["O", 0.3302, 0.8056, 0.2687], ["O", 0.0664, 0.9489, 0.9448], ["Be", 0.6654, 0.7415, 0.5932], ["Be", 0.6089, 0.1987, 0.9285], ["Be", 0.2913, 0.1093, 0.7095], ["O", 0.9308, 0.1572, 0.6061], ["Be", 0.6911, 0.1643, 0.2396], ["O", 0.3885, 0.2733, 0.2265], ["O", 0.1894, 0.0644, 0.6055], ["Al", 0.0246, 0.4967, 0.6284], ["Be", 0.9597, 0.3856, 0.2752], ["O", 0.115, 0.732, 0.8555], ["O", 0.9753, 0.8439, 0.4663], ["O", 0.6891, 0.068, 0.9337], ["O", 0.3019, 0.4685, 0.586], ["O", 0.3801, 0.9394, 0.4892], ["Be", 0.9081, 0.5732, 0.2942], ["O", 0.5509, 0.9312, 0.0732], ["Be", 0.6793, 0.9358, 0.5978], ["Al", 0.4525, 0.5776, 0.9017], ["O", 0.6147, 0.4911, 0.2217], ["Be", 0.0948, 0.8594, 0.4031], ["Be", 0.5412, 0.795, 0.7761], ["Be", 0.045, 0.7108, 0.1808], ["Be", 0.4478, 0.734, 0.2803], ["Be", 0.2627, 0.7172, 0.8686], ["O", 0.0828, 0.8203, 0.2659], ["O", 0.1867, 0.9853, 0.3851], ["Be", 0.2389, 0.9482, 0.5266], ["O", 0.7747, 0.5063, 0.0236], ["O", 0.5286, 0.7727, 0.3963], ["Be", 0.0126, 0.925, 0.1992], ["Be", 0.5085, 0.0259, 0.1603], ["Be", 0.732, 0.4711, 0.1575], ["O", 0.2526, 0.4267, 0.3511], ["Al", 0.4164, 0.2896, 0.8592], ["Be", 0.7622, 0.3127, 0.3999], ["Be", 0.2619, 0.7094, 0.5023], ["O", 0.0231, 0.3022, 0.1741], ["Be", 0.6315, 0.7758, 0.3066], ["O", 0.9231, 0.1268, 0.9926], ["Be", 0.4708, 0.8081, 0.5224], ["O", 0.7524, 0.8276, 0.5397], ["Be", 0.6953, 0.6192, 0.9833], ["Be", 0.8286, 0.7842, 0.151], ["Al", 0.7819, 0.528, 0.517], ["Be", 0.7435, 0.9701, 0.8291], ["Be", 0.7492, 0.7831, 0.9043], ["O", 0.166, 0.6585, 0.1608], ["O", 0.0962, 0.3834, 0.5448], ["O", 0.0282, 0.5063, 0.3225], ["Al", 0.7729, 0.3976, 0.9018], ["O", 0.0691, 0.1383, 0.8052], ["Be", 0.5071, 0.101, 0.7502], ["O", 0.553, 0.2278, 0.7926], ["O", 0.9148, 0.8941, 0.1133], ["O", 0.8608, 0.8835, 0.8839], ["O", 0.4686, 0.5016, 0.4164], ["O", 0.1068, 0.4789, 0.772], ["O", 0.3741, 0.809, 0.8101], ["Be", 0.9087, 0.5319, 0.091], ["Al", 0.3326, 0.9417, 0.3362], ["Be", 0.3561, 0.5315, 0.3427], ["O", 0.4204, 0.1107, 0.6444], ["Be", 0.3697, 0.942, 0.8331], ["Be", 0.2147, 0.7315, 0.2689], ["Be", 0.5889, 0.4711, 0.3569], ["O", 0.2317, 0.4183, 0.1158], ["Al", 0.0119, 0.8467, 0.8388], ["Be", 0.1953, 0.1658, 0.5071], ["O", 0.3934, 0.5817, 0.2121], ["O", 0.8536, 0.463, 0.2146], ["O", 0.701, 0.1979, 0.367], ["Be", 0.154, 0.526, 0.3507], ["O", 0.2602, 0.0199, 0.8177], ["Be", 0.6301, 0.1516, 0.4743], ["O", 0.8454, 0.6274, 0.4115], ["O", 0.5649, 0.1526, 0.1856], ["O", 0.7277, 0.7539, 0.0472], ["O", 0.3786, 0.7145, 0.5686], ["O", 0.5591, 0.7282, 0.1938], ["O", 0.4048, 0.0393, 0.2493], ["Be", 0.6662, 0.5837, 0.7521], ["O", 0.4819, 0.0163, 0.8508], ["O", 0.5575, 0.5807, 0.0131], ["Be", 0.2326, 0.3794, 0.4978], ["O", 0.6938, 0.428, 0.4351], ["Be", 0.6076, 0.809, 0.0942], ["Be", 0.2854, 0.3597, 0.2301], ["O", 0.639, 0.8619, 0.8578], ["O", 0.5645, 0.8274, 0.6388], ["O", 0.0842, 0.1799, 0.4321], ["O", 0.8971, 0.3142, 0.3821], ["O", 0.7949, 0.1536, 0.1584], ["Al", 0.8388, 0.7854, 0.4214], ["Be", 0.4324, 0.4554, 0.5388], ["Be", 0.776, 0.153, 0.0161], ["Be", 0.0284, 0.421, 0.8963]]}, "structure_after_r2scan": {"lattice_angstrom": [[11.332, -0.032, -0.026], [-0.032, 11.216, -0.105], [-0.026, -0.105, 11.188]], "sites_fractional": [["O", 0.4937, 0.3504, 0.6036], ["O", 0.3156, 0.6412, 0.9787], ["Be", 0.5843, 0.9667, 0.9352], ["O", 0.6876, 0.4328, 0.7767], ["O", 0.1771, 0.8227, 0.5213], ["O", 0.9134, 0.3385, 0.8585], ["Al", 0.9855, 0.2712, 0.4989], ["Be", 0.1048, 0.0817, 0.3335], ["Be", 0.0469, 0.7951, 0.5854], ["Be", 0.4757, 0.045, 0.5201], ["Be", 0.0972, 0.3759, 0.076], ["O", 0.4873, 0.685, 0.7893], ["O", 0.0376, 0.056, 0.2197], ["O", 0.1055, 0.2955, 0.9464], ["Be", 0.3616, 0.7213, 0.7219], ["Be", 0.4511, 0.1673, 0.3009], ["O", 0.0273, 0.9014, 0.6925], ["O", 0.7122, 0.2764, 0.9789], ["Be", 0.1669, 0.2391, 0.8414], ["Be", 0.4739, 0.2433, 0.1249], ["O", 0.2813, 0.271, 0.7747], ["O", 0.9194, 0.663, 0.1702], ["O", 0.3967, 0.4529, 0.8414], ["Be", 0.7969, 0.1303, 0.634], ["Al", 0.6234, 0.3208, 0.6802], ["O", 0.7571, 0.0161, 0.6974], ["O", 0.0508, 0.6537, 0.6331], ["O", 0.6099, 0.0202, 0.5175], ["O", 0.0175, 0.4837, 0.0201], ["Al", 0.9501, 0.1661, 0.1502], ["Al", 0.2688, 0.4665, 0.7394], ["O", 0.4852, 0.1686, 0.4385], ["Al", 0.274, 0.5644, 0.1055], ["O", 0.7062, 0.2237, 0.5929], ["O", 0.7605, 0.8119, 0.284], ["O", 0.4736, 0.2456, 0.9904], ["Be", 0.1185, 0.633, 0.7587], ["O", 0.7413, 0.6526, 0.8492], ["O", 0.2906, 0.2529, 0.5094], ["Be", 0.533, 0.5832, 0.1533], ["O", 0.2346, 0.6376, 0.3903], ["Al", 0.0373, 0.0561, 0.6642], ["Be", 0.9812, 0.2212, 0.9013], ["O", 0.2601, 0.6252, 0.7586], ["Be", 0.4209, 0.2364, 0.5465], ["Be", 0.9356, 0.9661, 0.9934], ["O", 0.8816, 0.452, 0.6006], ["O", 0.6909, 0.6092, 0.6134], ["Be", 0.1401, 0.039, 0.875], ["O", 0.3316, 0.8022, 0.2675], ["O", 0.0703, 0.9511, 0.9434], ["Be", 0.6666, 0.7401, 0.5869], ["Be", 0.6073, 0.2004, 0.93], ["Be", 0.2905, 0.1212, 0.7075], ["O", 0.9328, 0.1529, 0.599], ["Be", 0.6916, 0.1633, 0.2359], ["O", 0.3888, 0.2707, 0.2275], ["O", 0.19, 0.0654, 0.6061], ["Al", 0.0239, 0.4954, 0.6259], ["Be", 0.9588, 0.3848, 0.2755], ["O", 0.0947, 0.7189, 0.8659], ["O", 0.9765, 0.8437, 0.4647], ["O", 0.6861, 0.07, 0.9317], ["O", 0.3022, 0.4678, 0.5864], ["O", 0.3817, 0.9402, 0.4888], ["Be", 0.9077, 0.572, 0.2935], ["O", 0.5527, 0.928, 0.0689], ["Be", 0.681, 0.9355, 0.5958], ["Al", 0.446, 0.5936, 0.9047], ["O", 0.6137, 0.4888, 0.2192], ["Be", 0.0955, 0.8598, 0.4027], ["Be", 0.5625, 0.7966, 0.7695], ["Be", 0.0468, 0.7055, 0.1838], ["Be", 0.447, 0.7278, 0.2797], ["Be", 0.2414, 0.7194, 0.8791], ["O", 0.0855, 0.8194, 0.2647], ["O", 0.192, 0.9864, 0.3824], ["Be", 0.2424, 0.9484, 0.5274], ["O", 0.7745, 0.5076, 0.0225], ["O", 0.528, 0.7648, 0.4001], ["Be", 0.0171, 0.9221, 0.1954], ["Be", 0.5112, 0.0243, 0.1568], ["Be", 0.7314, 0.4683, 0.156], ["O", 0.2509, 0.425, 0.3502], ["Al", 0.4185, 0.3001, 0.8574], ["Be", 0.7627, 0.3097, 0.4005], ["Be", 0.2598, 0.7098, 0.51], ["O", 0.0234, 0.3012, 0.1751], ["Be", 0.6304, 0.7741, 0.3089], ["O", 0.9223, 0.1247, 0.9903], ["Be", 0.4696, 0.8049, 0.5265], ["O", 0.7546, 0.8267, 0.5376], ["Be", 0.6953, 0.6191, 0.981], ["Be", 0.8293, 0.784, 0.1507], ["Al", 0.7827, 0.5277, 0.5124], ["Be", 0.7479, 0.972, 0.8275], ["Be", 0.7563, 0.7848, 0.9048], ["O", 0.165, 0.6475, 0.1706], ["O", 0.0945, 0.3802, 0.5428], ["O", 0.0267, 0.5066, 0.325], ["Al", 0.7766, 0.3929, 0.9048], ["O", 0.0665, 0.1398, 0.8016], ["Be", 0.5037, 0.0977, 0.7517], ["O", 0.5526, 0.2268, 0.7933], ["O", 0.9166, 0.892, 0.112], ["O", 0.8643, 0.8858, 0.8837], ["O", 0.4686, 0.4986, 0.4183], ["O", 0.1019, 0.4751, 0.7714], ["O", 0.3119, 0.8254, 0.8188], ["Be", 0.9091, 0.5306, 0.0903], ["Al", 0.336, 0.9398, 0.3346], ["Be", 0.3559, 0.5297, 0.3463], ["O", 0.4184, 0.1142, 0.6454], ["Be", 0.3543, 0.9502, 0.841], ["Be", 0.2179, 0.7266, 0.2738], ["Be", 0.5872, 0.4681, 0.3556], ["O", 0.2331, 0.4135, 0.1147], ["Al", 0.0129, 0.845, 0.839], ["Be", 0.1976, 0.1616, 0.5027], ["O", 0.395, 0.5801, 0.2147], ["O", 0.8526, 0.4602, 0.2134], ["O", 0.7011, 0.194, 0.3653], ["Be", 0.1534, 0.5255, 0.3502], ["O", 0.2646, 0.0539, 0.8314], ["Be", 0.6309, 0.1504, 0.4734], ["O", 0.8429, 0.6275, 0.4084], ["O", 0.5664, 0.1531, 0.1796], ["O", 0.7288, 0.7539, 0.046], ["O", 0.3723, 0.7243, 0.5815], ["O", 0.5591, 0.7283, 0.1939], ["O", 0.4109, 0.0357, 0.2488], ["Be", 0.7051, 0.5708, 0.7456], ["O", 0.4814, 0.0024, 0.8432], ["O", 0.5575, 0.5847, 0.0108], ["Be", 0.2321, 0.3781, 0.4974], ["O", 0.6933, 0.4258, 0.432], ["Be", 0.6084, 0.8062, 0.0932], ["Be", 0.2846, 0.3558, 0.2299], ["O", 0.6506, 0.8635, 0.8548], ["O", 0.5705, 0.8293, 0.6356], ["O", 0.0887, 0.1775, 0.4252], ["O", 0.8967, 0.3124, 0.3826], ["O", 0.797, 0.1517, 0.158], ["Al", 0.8406, 0.786, 0.4187], ["Be", 0.4322, 0.4556, 0.5422], ["Be", 0.7754, 0.1523, 0.0156], ["Be", 0.0283, 0.4187, 0.8949]]}, "run_times": ["r²SCAN and HSE06 on the channel's crystal in our DFT code (4 atoms): 11 s on 16 vCPUs (Intel Xeon).", "melt, quench and vibrations of the glass with PET-MAD, 6 runs (147 atoms): 2,526 to 6,368 s each on 4 vCPUs (AMD EPYC).", "r²SCAN relaxation of the glass in our DFT code, 6 runs (147 atoms): 114 to 233 s each on 16 vCPUs (AMD EPYC).", "levels of the glass in our DFT code, once with HSE06 and twice with dielectric-dependent PBE0, 6 runs (147 atoms): 139 to 283 s each on 16 vCPUs (AMD EPYC, Intel Xeon).", "melt and quench of the insulator on the channel with PET-MAD, 10 runs (324 atoms): 936 to 5,584 s each on 16 vCPUs (AMD EPYC, Intel Xeon).", "r²SCAN relaxation of the stack in our DFT code, 10 runs (414 atoms): 238 to 607 s each on 16 vCPUs (AMD EPYC, Intel Xeon)."]}